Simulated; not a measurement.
{"formula": "WO3", "space_group": "P2_1/c", "property": "point defect", "of": {"defect": "Mo on W's site", "site": ["W", "4e", 0.4688, 0.5255, 0.7168]}, "method": {"name": "r²SCAN supercell at one k-point, searched from several starting structures in PBEsol, relaxed in VASP, given its energies by single points in our DFT code, corrected for its size, and set against HSE06's band edges, with VASP's changes of energy in a larger supercell of 128 atoms", "program": "VASP 6.6.1 for the supercells' structures, with our DFT code for their energies, our DFT code for the band edges and the permittivity, and pydefect 0.10.1 for the correction", "known_error": "This sort of defect wasn't checked systematically, but donors' levels deeper than 0.1 eV were 0.4 eV from measured ones on average, and anion vacancies' 0.6 eV; formation energies were 0.5 eV off for Schottky and Frenkel pairs, nearly all in halides, and a like calculation of neutral oxygen vacancies was 0.8 eV off; those tests had no larger supercell. All those tests but the oxygen vacancies' had VASP's energies for the supercells, and not our DFT code's. The cells weren't relaxed again in our DFT code, which would usually change the energies only slightly."}, "notes": ["Where Mo has a partly filled d or f shell, its levels are less sure, since r²SCAN misplaces such a shell.", "The remaining notes are on the crystal's structure and ground state.", "The gap in r²SCAN is typically 20 to 30% too narrow, by our tests."], "values": {"host_band_gap_eV": 2.9, "stable_charges": [2, 0], "transition_levels": [{"charges": "+2/0", "above_valence_band_eV": 0.67, "below_conduction_band_eV": 2.23}], "formation_energy_with_fermi_level_at_valence_band_top_eV": {"+2": -1.29, "0": 0.05, "-1": 3.26, "-2": 6.46}, "formation_energy_with_fermi_level_in_mid_gap_eV": 0.05, "growth_for_these_energies": {"favours_the_defect": "most", "chemical_potentials_from_elements_at_0_K_eV": {"Mo": -4.98, "W": -5.95}, "in_equilibrium_with": ["solid MoO₃ from the Materials Project"]}}, "structure": {"cell": {"a": 7.341, "b": 7.554, "c": 10.603, "beta": 133.12}, "sites": [["W", "4e", 0.0331, 0.0301, 0.2807], ["W", "4e", 0.4688, 0.5255, 0.7168], ["O", "4e", 0.0229, 0.2406, 0.7353], ["O", "4e", 0.2134, 0.0106, 0.9951], ["O", "4e", 0.2238, 0.0355, 0.5055], ["O", "4e", 0.2787, 0.5339, 0.2787], ["O", "4e", 0.2801, 0.5336, 0.7807], ["O", "4e", 0.5026, 0.7405, 0.2206]], "relaxed_in": "r²SCAN", "starting_structure": "a measured one from the Crystallography Open Database"}, "ground_state": {"method": "r²SCAN", "program": "our DFT code", "energy_above_hull_meV_per_atom": 0, "magnetic_order": "none"}, "notes_on_the_results": {"notes": ["Charges from +2 to −2 were calculated, in a supercell of 64 atoms whose images lie 10.5 Å apart. There, at one mean-value k-point, away from Γ, VASP relaxed 109 defect structures with PBEsol, and then, with r²SCAN, the best at each charge that the defect held. A relaxation stops, often at its first step in the second functional, once it is predicted to gain under 4 meV more in the first or 8 meV in the second, and that gain is counted. One that runs out of steps may have up to 50 meV left. The size correction (after Kumagai and Oba) uses a static permittivity of 11 to over 200 by axis. Each of two sites of W had its own search through the charges. The numbers here are for the site W2, on which the defect costs least in r²SCAN, to within 0.1 eV, in mid-gap.", "Aligned by the mean electrostatic potential, HSE06's valence-band top lies 0.67 eV below r²SCAN's, and its conduction-band bottom 0.30 eV above r²SCAN's, whose gap is 1.93 eV with the supercell's settings. These values leave out spin–orbit coupling, which narrows the ground state's gap by 0.08 eV. Unless it is said below, a deep level stays put while those edges move, so its depth changes by that edge's shift.", "The formation energies and levels are from single points in our DFT code with r²SCAN, at the same k-point, on the structures that VASP relaxed: the perfect cell's and the defect's at charges of +2, +1, 0, −1 and −2, and also as the trapped hole distorts it. The elements' energies are our DFT code's too, as the chemical potentials are. The structures, the spins, the orbitals that decide which states count, the changes in the larger supercell and the relaxation that follows a capture are VASP's. So are r²SCAN's own gap and band edges above, and the energy by which the perfect crystal traps a carrier, which therefore compares only roughly with the energies here. Any other structure's energy is VASP's, plus the two codes' difference at the nearest of those charges.", "With r²SCAN, VASP also relaxed the states that are stable or nearly so in a larger supercell, of 128 atoms whose images lie 13.0 Å apart, and corrected them likewise. That changed their energies by +0.08 eV at +2, +0.27 eV at +1, +0.02 eV at +1 with the hole trapped and −0.01 eV at 0. The results include those changes, while the structures, the relaxation that follows a capture and any other state's energy are the first cell's. Counting from the valence-band top, the first cell alone gave (+2/0) at 0.72 eV.", "The level (+2/0) takes more than one electron at once (negative U), and there the charge +1 lies 0.32 eV higher with its hole self-trapped (and its self-interaction taken out). No negative state was found to be stable in the gap (though the crossing (0/−1) lies only 0.30 eV inside the conduction band).", "At a charge of 0, it has 5 O at 1.73 to 2.11 Å, where W had 5 O at 1.76 to 2.08 Å. At a charge of +2, it has 6 O at 1.73 to 2.15 Å, where W had 5 O at 1.76 to 2.08 Å, and lies 0.5 Å off the site, and one O atom has moved 1.1 Å off its site.", "The following capture's numbers are only for information, and aren't settled, since one of its two states is never stable. At a charge of +1 the defect can capture an electron from the conduction-band bottom, which frees 2.55 eV. The atoms then move, by 2.3 amu^½ Å in mass-weighted distance, and give 0.70 eV to phonons, so the emission peaks at 1.85 eV. Of that relaxation, 0.32 eV is the correction for the cell's size, mostly for the ions' polarisation beyond it. The motion and its forces are only those within the cell. By the forces that set off that motion, the phonons' mean energy is 63 meV, and so the Huang–Rhys factor is 11. That makes the band 0.50 eV wide at half its height in the cold, and 0.54 eV at 300 K. The two states' parabolas cross 1.2 eV up, which is the classical barrier to capture without light. Any error in HSE06's gap passes into these energies. This capture is at the level (+1/0), 0.35 eV above the valence-band top and 2.55 eV below the conduction-band bottom. That isn't among the levels above, since the state at a charge of +1 misses being stable by 0.32 eV where it comes nearest. In that state the hole traps itself. 44% of its orbital is on one O, with 31% in all on three more O nearby. The first O's bond to Mo, of 1.88 Å, lengthens by 0.10 Å, and its bond to W, of 1.92 Å, lengthens by 0.03 Å.", "The levels on the other site are only for information, and are from r²SCAN's energies in the first supercell, counted from HSE06's valence-band top. On W1 it costs as much in mid-gap, and has (+3/0) at 0.92 eV.", "With the Fermi level at the valence-band top, the formation energy is −0.30 eV at a charge of +1. By these runs that charge is never stable.", "O₂ is taken as no richer than at 1000 K and 1 bar, and all else is at 0 K. With the Fermi level less than 0.65 eV above the valence-band top its energy is below zero, so it would form until it had pushed the Fermi level back.", "At a charge of −1 and −2, where it isn't stable, the last carriers may be the band's own, which only so small a cell holds near the defect. By this method, but for the move of the valence-band top to HSE06's, the last hole at a charge of +2 is bound hardly more deeply, if at all, than one that traps itself in the perfect crystal, which gains 0.34 eV with its self-interaction avoided. So it may belong or pass to the host, and that charge may not be stable. An electron that might trap itself beside it wasn't sought. This Mo has no valence electron left to give once the defect's charge is 0, so at +2 the further holes are on the host's atoms, some of which may have formed a new bond. Only the nearest neighbours are listed, so longer bonds may be left out. An element's sites are numbered in the order in which the structure lists them. In such a compound of W, HSE06's gap may be too wide as well as too narrow, and the levels' depths err with it. The edges' error also passes into the formation energies of charged states, and of those with a shallow or localised carrier."]}, "run_times": {"this_property": ["Our DFT code, HSE06 single point with band energies (32 atoms, 3×3×3 k-mesh, bands at 6 k-points): 4.5 min on 16 vCPUs (AMD EPYC).", "Our DFT code, r²SCAN single point with band energies (32 atoms, 54 k-points, bands at 4 k-points): 7 s on 16 vCPUs (AMD EPYC).", "Our DFT code, r²SCAN single point with band energies (32 atoms, 54 k-points, bands at 12 k-points): 1.9 min on 4 vCPUs (Intel Xeon).", "Our DFT code, r²SCAN DFPT Γ-point phonons, permittivity and Born charges with their ground state (32 atoms, 36 k-points, 36-point k-mesh for the density and further k-points of its own for the field's response): 10 s on one H100 GPU.", "Our DFT code, r²SCAN DFPT Γ-point phonons with their ground state (32 atoms, 128 k-points): 2.9 min on 16 vCPUs (AMD EPYC).", "pydefect, finite-size charge corrections, 134 runs: 2 to 9 s each on 4 vCPUs, summing to 6.7 min.", "Our DFT code, r²SCAN single point, 7 runs (64 atoms, 1 k-point): from 22 s (charged cell) to 89 s (spin-polarised, charged cell) on 4 vCPUs (Intel Xeon), summing to 6.3 min.", "Its runs, timed or not, include those on the perfect crystal, and any on an element, but not those behind its hull of competing phases."]}}